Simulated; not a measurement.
{"formula": "LaSc2Co", "space_group": "P4/mmm", "property": "optical response and colour of a metal", "method": {"name": "r²SCAN", "program": "dft", "known_error": "In our tests on 21 metals, its reflectance near 633 nm missed the measured one by 4 percentage points in the median, but by 19 to 28 in copper, TiN and AuAl₂, and in an earlier test by 38 in VN."}, "notes": ["The spectrum is that of independent particles, without local fields or spin–orbit coupling. The free electrons' damping isn't calculated, but taken as 0.1 eV. The transitions between bands are smeared by 0.1 eV, and their lifetimes, which would smooth peaks and dips, are left out.", "A reflectance is a flat surface's at normal incidence, and the colour is that of its mirror reflection in daylight. They and ε are means over polarisations. The film is free-standing and has that mean ε, and the sunlight is AM1.5G. The sphere is far smaller than the wavelength, and a value for a range is a mean over photon energy.", "These are the figures of the magnetic order that is given, and can change much with that order. The plasma energy and colour can be far off if the moments are false. r²SCAN misplaces the f levels of La, so the transitions from or to them are unreliable.", "The lowest plasmon is taken as the first energy at which ε₁ rises through zero with an ε₂ under 2, or under 5 if that zero is sharp. The strongest peak of energy loss can lie far higher. Over 8 eV ε₁ often grazes zero, so the plasmon can be many eV wide, and another zero could have counted. Its energy hasn't been tested against measurement.", "The remaining notes are on the crystal's structure and ground state.", "r²SCAN puts the magnetic metals Cr, Fe and Co too low in energy beside many of their compounds, so one that has been made can seem unstable, most of all where that element is among its competing phases.", "r²SCAN can give a metal moments that are too large, or that the real one lacks, and can choose the wrong order."], "structure": {"cell": {"a": 3.246, "c": 8.752}, "sites": [["La", "1a", 0, 0, 0], ["Sc", "2h", 0.5, 0.5, 0.3296], ["Co", "1b", 0, 0, 0.5]], "relaxed_in": "r²SCAN", "starting_structure": "a calculated one from the Alexandria database"}, "values": {"unscreened_plasma_energy_of_free_electrons_eV": 4.26, "least_unscreened_plasma_energy_over_polarisations_eV": 2.41, "polarisation_of_plasmon_and_onset": "across c", "lowest_plasmon_eV": 12.06, "interband_onset_eV": null, "reflectance_percent": {"450 nm": 57, "550 nm": 57, "633 nm": 57, "650 nm": 58}, "permittivity_at_633_nm": {"ε1": -3.5, "ε2": 20}, "interband_ε2": {"0.5 eV": 31, "0.75 eV": 28, "1 eV": 33, "1.25 eV": 28, "1.5 eV": 30, "2 eV": 20, "3 eV": 11, "5 eV": 5.8}, "plasmonic_quality_−ε1/ε2_at_633_nm": 0.17, "colour_CIELAB": {"L*": 80, "a*": -1, "b*": 0, "C*": 2}, "sunlight_absorbed_by_an_opaque_piece_percent": 40, "daylight_through_a_10_nm_film_percent": 23, "width_of_hyperbolic_range_eV": 0.0, "absorption_of_a_small_sphere_in_water_um2_per_um3": {"400 to 700 nm": 18, "700 to 1350 nm": 5.0}, "mean_interband_ε2_from_800_to_2500_nm": 30}, "ground_state": {"method": "r²SCAN", "program": "dft", "energy_above_hull_meV_per_atom": 29, "magnetic_order": "ferrimagnetic"}, "notes_on_the_results": {"notes": ["The free electrons' plasma energy is 4.26 eV (4.9 across c and 2.4 along c). The plasmon is given for light polarised across c, where the crystal conducts best. That polarisation's ε₁ first rises through zero at 1.31 eV, but with an ε₂ of 26 that is too damped to count as a plasmon. The lowest zero that is sharp, or has little loss, is the plasmon at 12.06 eV.", "Up to 8 eV, the mean ε₂ of the transitions between bands has a local peak of 34 at 1.0 eV. For light polarised across c, the ε₂ of the transitions between bands is already over 1 at 0.3 eV, the lowest energy that is looked at, so no onset is given. A clear window, in which it stays under 1 just above the plasmon, is looked for only where the plasmon lies under 5 eV.", "At 633 nm, depending on the polarisation, it reflects 55% across c and 62% along c, a contrast of 7 points.", "The absorption of a small sphere of it in water has no strong, clear peak between 0.5 and 5 eV, but rises to 91 μm² per μm³ by 5 eV. The sphere's plasmon needs ε₁ near −3.5 and a small ε₂.", "From 0.41 eV to 1.31 eV, ε₁ is negative for one polarisation and positive for another, and that is the widest of several such stretches. But to count as hyperbolic it has to be larger in size than ε₂ in both, and no such range is 0.05 eV wide. Within that stretch it comes nearest at 0.65 eV, where ε is −37 + 32i across c and 28 + 34i along c."]}, "run_times": {"this_property": ["r²SCAN single point with independent-particle optics (4 atoms, 2,312 k-points, 1,156-point k-mesh for the optics, 82 bands, k·p interpolation between the k-points, spin-polarised): 91 s on 4 vCPUs (AMD EPYC)."]}}